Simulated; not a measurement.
{"formula": "C6H12Cl2MnN4O2", "space_group": "P2_1/c", "property": "altermagnetism and spin splitting", "method": {"name": "r²SCAN+rVV10", "program": "dft", "known_error": "Its classing of a given order agreed with a second analysis for all 137 antiferromagnets in our tests, and r²SCAN overstated the largest splitting by 40% in the one metal that we set against photoemission (Yang et al., arXiv:2405.12575)."}, "notes": ["These values belong to the calculated collinear order, which may well not be the real one, and another order would have others.", "In the calculated order, spins are opposed in all of the Mn–Mn pairs at 6.06 Å and in none at 7.85 Å. The real crystal's pattern can be another.", "The remaining notes are on the crystal's structure and ground state.", "Without a U, the gap in r²SCAN+rVV10 of a compound with moments on an open d shell can be several times too narrow.", "r²SCAN+rVV10 can choose the wrong magnetic order, or give one to a crystal that really has none."], "caution": "Some of these results are doubtful; see the notes after them.", "values": {"is_altermagnet": true, "largest_spin_moment_within_a_sphere_μB": 4.23, "wave_type": "d", "mean_splitting_in_the_top_1_eV_of_filled_states_eV": 0.001, "mean_splitting_in_the_bottom_1_eV_of_empty_states_eV": 0.01, "largest_splitting_in_those_filled_states_eV": 0.006, "is_clearly_below_other_sorts_of_order": false, "best_other_order_less_best_altermagnet_meV_per_magnetic_atom": 0.0}, "structure": {"cell": {"a": 7.851, "b": 9.125, "c": 7.985, "beta": 95.56}, "sites": [["Mn", "2a", 0, 0, 0], ["C", "4e", 0.3393, 0.0195, 0.2531], ["C", "4e", 0.3634, 0.1531, 0.0334], ["C", "4e", 0.4944, 0.5651, 0.2375], ["O", "4e", 0.085, 0.0319, 0.7485], ["N", "4e", 0.2514, 0.075, 0.1093], ["N", "4e", 0.4819, 0.6502, 0.3776], ["H", "4e", 0.0287, 0.1076, 0.6759], ["H", "4e", 0.0843, 0.5564, 0.179], ["H", "4e", 0.2772, 0.5501, 0.8378], ["H", "4e", 0.3376, 0.2102, 0.9155], ["H", "4e", 0.372, 0.6949, 0.4137], ["H", "4e", 0.3855, 0.5441, 0.1482], ["Cl", "4e", 0.1173, 0.7383, 0.0129]], "relaxed_in": "r²SCAN+rVV10", "starting_structure": "a measured one from the Crystallography Open Database"}, "ground_state": {"method": "r²SCAN+rVV10", "program": "dft", "energy_above_hull_meV_per_atom": 153, "magnetic_order": "antiferromagnetic"}, "notes_on_the_results": {"notes": ["It is an altermagnet, of d-wave type. No translation or inversion takes one spin's atoms to the other's, but a twofold screw rotation does. So the two spins' bands are split, with a sign that changes across two surfaces through Γ. Of the orders that were searched, the best that isn't an altermagnet lies within 0.5 meV per Mn of it, which is too close to rank. That compares the best order of each sort on the structure and k-points of the search's rougher runs, and so leaves out what each gains by relaxing. An order that alternates from cell to cell is no altermagnet. For each of the 7 distinct ways to double the cell, the one that is most like this order was also run, with no atom moved from this order's own relaxed structure. The lowest of those, which alternates across the (100) planes, lies within 0.5 meV per Mn of it, which is too close to rank. The energy that is given for the best other order counts the lowest of the doubled cells too.", "The splittings leave out spin–orbit coupling, and are between each band and the same band of the other spin at its k-point. A mean splitting is over a mesh of 251 k-points that is skewed to keep off the planes where symmetry allows no splitting. The largest splitting found in the top 1 eV of the filled states is 0.006 eV, between −0.03 and −0.03 eV from the valence top, at a point near k = (0.31, 0.26, −0.17). Bands are paired in order of energy, which understates a splitting where they cross. Here k is in the reciprocal axes of the conventional cell."]}, "run_times": {"this_property": ["r²SCAN+rVV10 single point with band energies (54 atoms, 72 k-points, bands at 125 k-points, spin-polarised): 99 s on 16 vCPUs (Intel Xeon).", "r²SCAN+rVV10 single point, 8 runs (spin-polarised): from 16 s to 44 s (both of those: 108 atoms, 16 k-points) on 16 vCPUs, summing to 3.5 min.", "Together these used 82 vCPU-minutes."]}}